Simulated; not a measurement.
{"formula": "VPO4", "space_group": "Pnma", "property": "effective masses", "method": {"name": "r²SCAN+U without spin–orbit coupling or phonons, as the bare bands' conductivity masses, averaged over each edge's carriers at 300 K", "program": "The DFT code and BoltzTraP2 26.3.1"}, "notes": ["A carrier's mass is the harmonic mean over directions.", "The distance to the next band is the least at one k-point, among the states within 0.1 eV of the edge.", "The moments are held in their order, which a real crystal may have lost at 300 K. Another order, even of nearly the same energy, can halve or double a heavy mass.", "Values are capped at 50 mₑ. A heavier mass is only rough, and the interpolation's noise can make it far too light.", "These masses can depend strongly on the U, and with the same U two codes differed by a quarter in one of our tests. Real carriers in such a crystal may hop as small polarons, which are left out.", "Coordinates of k are in the reciprocal axes of the conventional cell.", "The remaining notes are on the crystal's structure and ground state.", "In our tests on oxides, the gap in r²SCAN with a U missed measured ones by 0.5 eV on average, and was about as often too wide as too narrow.", "r²SCAN+U can choose the wrong magnetic order, or give one to a crystal that really has none."], "caution": "Some of these results are doubtful; see the notes after them.", "values": {"electron_mass_mₑ": 8.5, "electron_masses_by_direction_mₑ": {"along c": 3.6, "along b": 13, "along a": "over 50"}, "electron_density_of_states_mass_mₑ": 8.2, "effective_density_of_conduction_states_at_300_K_per_cm3": 5.9e+20, "conduction_bottom_at": "zone-boundary point k = (0.5, 0, 0)", "distance_to_the_next_conduction_band_of_its_spin_eV": 0.0, "hole_mass_mₑ": 5.2, "hole_masses_by_direction_mₑ": {"along b": 3.3, "along c": 4.2, "along a": 27}, "hole_density_of_states_mass_mₑ": 7.4, "effective_density_of_valence_states_at_300_K_per_cm3": 5.1e+20, "valence_top_at": "near k = (0.45, 0.41, 0)", "distance_to_the_next_valence_band_of_its_spin_eV": 0.0}, "structure": {"cell": {"a": 9.925, "b": 5.793, "c": 4.873}, "sites": [["V", "4c", 0.2321, 0.25, 0.0227], ["P", "4c", 0.4041, 0.25, 0.5899], ["O", "4c", 0.0538, 0.25, 0.8552], ["O", "4c", 0.3762, 0.25, 0.2855], ["O", "8d", 0.1692, 0.5451, 0.2396]], "relaxed_in": "r²SCAN+U (U = 1 eV on V)", "starting_structure": "a calculated one from the Alexandria database"}, "ground_state": {"method": "r²SCAN+U", "program": "dft", "energy_above_hull_meV_per_atom": 38, "magnetic_order": "antiferromagnetic"}, "notes_on_the_results": {"notes": ["Electrons, whose edge lies at the zone-boundary point k = (0.5, 0, 0): 3.62 mₑ along c, 13.4 along b and 1100 along a, with a harmonic mean of 8.53. Their density-of-states mass, with all bands and valleys, is 8.20 mₑ. At the edge's own wavevector, the next band of its spin lies 0.11 eV higher. Among the states within 0.1 eV of the edge, that vertical distance falls to zero.", "The gap of these bands, 1.42 eV, is well under HSE06's, 3.08, but HSE06 can overstate the gaps of such compounds, so either may be the nearer.", "The remaining notes are on the crystal's structure and ground state.", "The crystal lies 38 meV per atom above another structure of this formula, a measured one (COD 8103857) in space group Cmcm."], "on_the_method": {"known_error": "We have no test on magnets or on bands as narrow as its electrons' and holes', whose masses depend strongly on the functional and the U, and whose real carriers often hop as small polarons."}}, "run_times": {"this_property": ["r²SCAN+U single point with band energies, 6 runs (24 atoms, 144 k-points, spin-polarised): from 22 s (bands at 2 k-points) to 1.8 min (bands at 320 k-points) on 16 vCPUs (AMD EPYC), summing to 6.0 min.", "BoltzTraP2, band interpolation and Boltzmann transport (24 atoms, 12 bands, 237 irreducible k-points): 3 s on 4 vCPUs (AMD EPYC).", "Together these used 96 vCPU-minutes."]}}